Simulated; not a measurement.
{"property": "core-level binding energies and their shifts (XPS)", "surface": "bare Cu(111)", "species": "SiF2 (silicon difluoride), adsorbed whole. Its Si is bonded to 3 Cu of the surface, in a hollow with no atom of the next layer beneath it.", "structure_from": "r²SCAN+rVV10 in our DFT code relaxed it, after a search with a learned potential. It's the lowest structure found in which the adsorbate stays whole, and its reactions, which may lead lower, weren't searched for. In that functional it lies at -2.15 eV from the clean slab and the free adsorbate.", "series": ["Core levels after adsorption of SiFx on bare Cu(111), changing the number of F", "Core levels after adsorption of SiF2 on the close-packed faces of bare metals, changing the metal", "Core levels after adsorption of SiF2 on the metals, nitrides and oxides that meet in selective deposition, changing the surface"], "slab": "The slab was cut from the bulk crystal, with 4 atomic layers. The lowest 2 are held at the bulk's places. Here its cell has 64 Cu, Si and 2 F in all, on 0.88 nm², which makes 1.14 of the added species per nm².", "definition": "A binding energy is the energy that takes one electron out of that atom's core shell, with the other electrons relaxed and the nuclei held, as in the main line of an X-ray photoelectron spectrum (XPS). It counts from the Fermi level. For a shift from a gas, the clean face's work function is added. A shift is this line less the other, so that a positive one is a higher binding energy. Its initial-state part is the change in the depth of the shell's Kohn–Sham level without a hole, and its final-state part is the rest, which is negative where the hole is better screened. Satellites, multiplets and vibrations are left out.", "method": "Plane-wave PAW DFT in VASP 6.6.1, in r²SCAN, RPBE and PBEsol, all on that one structure, with a cutoff of 450 eV, real-space projectors, Gaussian smearing of 0.15 eV, a shifted 4×4 mesh, and the Coulomb kernel cut off across the vacuum. The PAW files are Cu, Si_GW and F. Each energy is the difference of two self-consistent total energies, with and without the hole (ΔSCF). The hole is spherical and has no spin, and the rest of the core is frozen. The runs have no spin. The electron goes to the Fermi level. Our own classical correction, for a charge and its mirror image with the calculated dipole, takes out the repulsion of the hole's periodic images. Charges are Bader's, from critic2, and count the hole's own. They're only a rough guide to a shift, since a hole makes its atom's basin swell, and the border between two atoms of one element moves easily. So a species' gain of Bader electrons overstates what the hole draws from the slab, most of all where its atom is bonded to the surface. A bond here is a distance within about 0.4 Å of the sum of two covalent radii.", "scale": "The calculation gives only differences, so each functional is made to match one measured line of each element, which no shift depends on: Si 2p3/2 at 107.1 eV in SiH4 gas (our estimate from the 107.3 eV that Ozaki et al., 2016 give for Si 2p, which we take for the doublet's centre); F 1s at 694.31 eV in HF gas (as given by Beach, 1985); Cu 2p3/2 at 932.7 eV from the Fermi level in copper (as given by the X-Ray Data Booklet).", "known_errors": "Our lab check was on faces of metals, clean and with atoms or small molecules. r²SCAN missed 19 measured shifts of the substrate's own top atoms by 0.07 eV on average, or 20% of their mean size (RPBE by 0.06 eV and PBEsol by 0.06 eV), and by 0.1 at most, and had the right sign in 15 of the 15 of 0.2 eV or more. It missed 34 binding energies by 0.20 eV on average, or 0.05% (RPBE by 0.26 eV and PBEsol by 0.27 eV), and by 0.7 at most. In a change of those from one species or surface to another it missed by 0.29 eV, or 23% of the changes' mean size. That met our own marks. It had no case like this one, with such a species on this sort of substrate, so these values' errors may be larger. On the molecules by which we chose the PAW files, r²SCAN's shifts differed on average from those of all-electron PySCF, whose whole core relaxes, by 0.18 eV for Si (7%; 6 molecules; 0.11 eV in the final-state part alone), 0.03 eV for F (3%; 8 molecules; 0.01 eV in the final-state part alone) and 0.09 eV for Cu (16%; 3 molecules; 0.10 eV in the final-state part alone). In tests on Al, Cu or Ru, a line moved by 0.02 eV on average and 0.07 at most with the holes twice as far apart, at the same coverage (6 holes, in PBEsol); by 0.01 eV on average and 0.02 at most with a finer k-mesh (6 holes, in PBEsol); by 0.04 eV on average and 0.14 at most with a cutoff of 600 eV and exact projectors (6 holes, in r²SCAN). At the top of a tall species the holes' distance moved one by 0.11 eV. No thicker slab of a metal was tested. No shift of a surface species from a free molecule was checked against measurements, and such a one also has the error of the face's vacuum level. The lines are for this coverage, and include the field of the species in the other cells. In three PBEsol tests outside metals, a quarter of the coverage moved a line by 0.14 to 0.37 eV, or 14 to 27% of the species' change to the vacuum level. A line also depends on its structure: bonds 0.02 Å shorter moved one molecule's Hf 4f by 0.22 eV.", "substrate": {"about": "Its own lines are of a hole in a supercell of 64 atoms of the bulk crystal, at the slab's calculated lattice. The scales' crystals have lattices of their own, so even a pure metal's line can differ a little from the one that sets its scale.", "binding_energy_eV": {"Cu 2p3/2": {"r²SCAN": 932.8, "RPBE": 932.81, "PBEsol": 932.81}}, "clean_face's_work_function_eV": {"r²SCAN": 4.85, "RPBE": 4.61, "PBEsol": 4.92}, "work_function_with_the_species_in_r²SCAN_eV": 5.24}, "lines": [{"line": "Si 2p3/2", "atom": "Si1", "which_is": "Si in SiF2, bonded to 2 F, and to 3 Cu of the surface", "atoms_like_it_with_itself": 1, "bond_lengths_ang": {"F": [1.59, 1.59], "surface Cu": [2.27, 2.27, 2.83]}, "height_over_the_clean_face's_outermost_heavy_atom_ang": 1.9, "binding_energy_eV": {"r²SCAN": 100.87, "RPBE": 100.87, "PBEsol": 100.94}, "shifts": [{"from": "free SiF2's Si bonded to 2 F", "eV": {"r²SCAN": -4.48, "RPBE": -4.55, "PBEsol": -4.32}, "initial-state_part_in_r²SCAN_eV": 0.31, "final-state_part_in_r²SCAN_eV": -4.79}], "in_r²SCAN": {"bader_charge_without_and_with_the_hole_e": [1.85, 1.35], "species'_gain_of_bader_electrons_with_the_hole": 1.35, "correction_for_the_hole's_images_already_included_eV": 0.0}}, {"line": "F 1s", "atom": "F2", "which_is": "F in SiF2, bonded to Si", "atoms_like_it_with_itself": 2, "bond_lengths_ang": {"Si": [1.59]}, "height_over_the_clean_face's_outermost_heavy_atom_ang": 2.9, "binding_energy_eV": {"r²SCAN": 685.52, "RPBE": 685.47, "PBEsol": 685.51}, "shifts": [{"from": "free SiF2's F bonded to Si", "eV": {"r²SCAN": -2.85, "RPBE": -2.97, "PBEsol": -2.78}, "initial-state_part_in_r²SCAN_eV": -0.06, "final-state_part_in_r²SCAN_eV": -2.79}], "in_r²SCAN": {"bader_charge_without_and_with_the_hole_e": [-0.85, -0.08], "species'_gain_of_bader_electrons_with_the_hole": 0.79, "correction_for_the_hole's_images_already_included_eV": -0.07}}, {"line": "Cu 2p3/2", "atom": "Cu3", "which_is": "surface Cu bonded to 9 Cu, and to Si of the species", "atoms_like_it_with_itself": 1, "bond_lengths_ang": {"Cu": "2.49 to 2.54", "species Si": [2.83]}, "height_over_the_clean_face's_outermost_heavy_atom_ang": 0.0, "binding_energy_eV": {"r²SCAN": 932.59, "RPBE": 932.6, "PBEsol": 932.59}, "shifts": [{"from": "the substrate's own line", "eV": {"r²SCAN": -0.21, "RPBE": -0.21, "PBEsol": -0.22}, "initial-state_part_in_r²SCAN_eV": -0.35, "final-state_part_in_r²SCAN_eV": 0.14}], "in_r²SCAN": {"bader_charge_without_and_with_the_hole_e": [0.03, 0.52], "correction_for_the_hole's_images_already_included_eV": 0.0}}, {"line": "Cu 2p3/2", "atom": "Cu4", "which_is": "surface Cu bonded to 9 Cu, and to Si of the species", "atoms_like_it_with_itself": 2, "bond_lengths_ang": {"Cu": "2.49 to 2.59", "species Si": [2.27]}, "height_over_the_clean_face's_outermost_heavy_atom_ang": 0.0, "binding_energy_eV": {"r²SCAN": 933.19, "RPBE": 933.19, "PBEsol": 933.19}, "shifts": [{"from": "the substrate's own line", "eV": {"r²SCAN": 0.38, "RPBE": 0.38, "PBEsol": 0.38}, "initial-state_part_in_r²SCAN_eV": 0.52, "final-state_part_in_r²SCAN_eV": -0.14}], "in_r²SCAN": {"bader_charge_without_and_with_the_hole_e": [-0.17, 0.34], "correction_for_the_hole's_images_already_included_eV": 0.0}}], "agreement_of_the_functionals": {"shifts_whose_sign_they_agree_on": 4, "shifts_whose_sign_they_disagree_on": 0, "their_mean_span": "0.11 eV, or 5% of the shifts' mean size"}, "clean_face's_top_atoms'_binding_energies_in_r²SCAN_eV": ["Cu bonded to 9 Cu, 0.0 Å deep: 932.48", "Cu bonded to 12 Cu, 2.0 Å deep: 932.77"], "structure": {"about": "In Å, with z along the outward normal. The atoms with lines are numbered, and the rest of the species and the slab's nearest atoms follow.", "cell_ang": [[10.07, 0.0, 0.0], [-5.035, 8.721, 0.0], [0.0, 0.0, 20.0]], "atoms": ["Si1 0.00 0.00 0.00", "F2 1.06 -0.61 1.02", "Cu3 -1.84 1.06 -1.86", "Cu4 0.69 1.10 -1.86", "F -1.07 0.62 1.00", "Cu -0.60 -1.15 -1.86", "Cu -3.08 1.78 -3.90", "Cu 1.94 1.79 -3.91", "Cu 1.94 3.25 -1.86", "Cu -0.57 1.78 -3.91", "Cu 3.20 1.07 -1.87", "Cu -1.83 -0.40 -3.91", "Cu -0.58 3.25 -1.87", "Cu -3.10 3.24 -1.88", "Cu -4.36 1.07 -1.88", "Cu -3.11 -1.12 -1.87", "Cu 1.94 -1.12 -1.86", "Cu 0.68 -0.39 -3.93", "Cu 0.69 3.97 -3.90", "Cu -1.83 3.96 -3.91", "Cu 3.19 -0.39 -3.90", "Cu -4.35 -0.39 -3.91"]}, "run_times": ["the ground state of a slab in VASP, in PBEsol and then RPBE and then r²SCAN (67 atoms): 1,634 s on 16 vCPUs (AMD EPYC).", "a core hole of a slab in VASP, in PBEsol and then RPBE and then r²SCAN, 4 runs (67 atoms): 1,289 to 2,429 s each on 16 vCPUs (AMD EPYC)."]}